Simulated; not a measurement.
{"formula": "K3UPu2S6", "space_group": "C2/m", "property": "refractive index and optical absorption", "method": {"name": "r²SCAN+rVV10 by independent particles, moved to HSE06's gap, without excitons, local fields, phonons or spin–orbit coupling", "program": "dft", "known_error": "We have no test on magnets, and in our tests on 54 other crystals with direct gaps over 1.2 eV, it missed the refractive index measured below the gap by 3% on average."}, "notes": ["Spin–orbit coupling, which is left out, splits a partly filled f shell, and may change the gap and this spectrum markedly.", "The onsets share the error of HSE06's gap. We have no test on such magnets, and in our tests on four magnetic dioxides of actinides HSE06 missed the measured gap by 0.3 eV on average.", "The remaining notes are on the crystal's structure and ground state.", "A partly filled 5f shell has several states in r²SCAN, and a calculation can end in one that is up to 0.1 eV per atom above the lowest, with another gap and another ranking of the magnetic orders.", "The ground state's moments on uranium and plutonium are the spins alone, without the orbital moments that spin–orbit coupling brings. The real moments on uranium and plutonium, and their order, may be quite different, or they may vanish.", "r²SCAN puts the filled 5f levels of uranium and plutonium too high and the empty ones too low, so the real gap may be much wider than r²SCAN's.", "r²SCAN+rVV10 can choose the wrong magnetic order, or give one to a crystal that really has none."], "values": {"refractive_index_at_long_wavelengths": 2.96, "electronic_permittivity": 8.77, "refractive_index_at_589_nm": 2.21, "refractive_index_at_589_nm_by_polarisation": {"at 6° from a": 2.15, "along b": 2.29, "nearly perpendicular to the ab plane": 2.22}, "birefringence_at_long_wavelengths": 1.073, "birefringence_at_589_nm": 0.136, "abbe_number": null, "onset_of_direct_absorption_at_1_per_μm_eV": 0.78, "onset_above_band_gap_eV": 0.03, "onset_of_direct_absorption_at_10_per_μm_eV": 0.87, "direct_absorption_at_589_nm_per_μm": 12, "efficiency_of_an_ideal_solar_cell_0.5_μm_thick_by_direct_absorption_percent": 23.7}, "structure": {"cell": {"a": 7.168, "b": 12.39, "c": 7.64, "beta": 108.37}, "sites": [["K", "2a", 0, 0, 0], ["K", "4g", 0, 0.3329, 0], ["U", "2d", 0, 0.5, 0.5], ["Pu", "4h", 0, 0.1665, 0.5], ["S", "4i", 0.2375, 0, 0.7065], ["S", "8j", 0.2339, 0.3351, 0.7075]], "relaxed_in": "r²SCAN+rVV10", "starting_structure": "a calculated one from the Alexandria database"}, "ground_state": {"method": "r²SCAN+rVV10", "program": "dft", "energy_above_hull_meV_per_atom": 0, "magnetic_order": "ferromagnetic"}, "notes_on_the_results": {"notes": ["Every transition is moved up by 0.60 eV, which makes the least direct gap 0.78 eV, as in HSE06. The band gap in HSE06 is 0.74 eV, and without phonons nothing is absorbed between the two.", "The transition across r²SCAN+rVV10's least direct gap, at Γ, is forbidden or nearly so: its Kane energy 2|p|²/m is under 0.01 eV. No transition at that point up to 3.0 eV higher has a mean Kane energy of 1 eV. But absorption is strong just above that gap, so the transition across the least direct gap doesn't describe the edge.", "Some polarisation reaches 1 per μm at 0.78 eV, and at 0.98 eV all of them do, a spread of 0.20 eV. The first polarisation lies along a and the last perpendicular to the ab plane, 89° apart.", "Up to 8 eV, the mean ε₂, smoothed by 0.1 eV, has peaks of 11 at 1.0 eV and 5.0 at 5.3 eV.", "Light of 589 nm lies above the direct gap, so the index there is the real part of a complex one, which we haven't tested and which can change fast with the wavelength. The mean index doesn't rise from 656 nm to 486, where it is 2.15 and 2.08, so it has no Abbe number.", "Sunlight (AM1.5G) offers 58.1 mA/cm² above the band gap of 0.74 eV, of which a film 500 nm thick on a mirror, with no reflection at its front, absorbs 55.6. With only the radiative loss of a perfect absorber with that gap, a film's efficiency would be 23.7%. That is as uncertain as the absorption near the edge.", "The shift exceeds the gap that it corrects, so the strength of the absorption near the edge is uncertain. Where that absorption is strong, the index is uncertain too, even at long wavelengths. In a magnet one shift for all transitions is crude, and those within an ion's own shell, which colour many such crystals, are missing. With uranium and Pu, spin–orbit coupling could lower the edge by anything from almost nothing to about 1.2 eV, and no value from this spectrum is corrected for that. If p, d or f levels of uranium and Pu form a band edge, spin–orbit coupling mixes them, which can brighten a weak or forbidden transition, though not one that parity forbids, and can shrink the spread between polarisations. r²SCAN+rVV10 misplaces the f levels of uranium and Pu, so the transitions from or to them are unreliable."]}, "run_times": {"this_property": ["HSE06 single point with band energies, 3 runs (12 atoms, 3×3×3 k-mesh, bands at 8 k-points, spin-polarised): 7.0 to 22 min each on 16 vCPUs (AMD EPYC), summing to 37 min.", "PBEsol+U single point, with its SCF unconverged (12 atoms, 8 k-points, spin-polarised): 46 s on 4 vCPUs (AMD EPYC).", "PBEsol+U single point, 2 runs (12 atoms, 8 k-points, spin-polarised): 11 s to 2.2 min each on 4 vCPUs (Intel Xeon).", "PBEsol+U search for the lowest filling of the orbitals (12 atoms, 8 k-points, spin-polarised, light settings): 1.9 min on 4 vCPUs (Intel Xeon).", "r²SCAN+rVV10 single point with independent-particle optics, 2 runs (12 atoms, 180 k-points, spin-polarised): 6.1 min (1 k-point for the optics, 52 empty bands) and 13 min (94 empty bands, k·p interpolation between the k-points) on 16 vCPUs (AMD EPYC).", "Together these used 15 vCPU-hours."]}}